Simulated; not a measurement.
{"material": "amorphous SiO₂/largely crystalline HfO₂ with an oxide layer of 75% Dy and 25% Ba", "family": "dipole layers between amorphous silica and largely crystalline hafnia", "design": {"dopant": "Dy", "codopant": "Ba", "share": 25}, "added_cations_1e14_per_cm2": {"Ba": 1.81, "Dy": 5.44}, "method": "Learned potentials made this structure. NEP89 quenched the two films, and PET-MAD relaxed them, and then, with every mass set to 25 u, melted the middle of the stack at 5000 K, held it at 3200 K for 4.5 ps, cooled it to 1400 K in 9 ps and then to 100 K, and relaxed it. r²SCAN in our DFT code at 500 eV (PAW, Γ point, dipole correction) then relaxed it for up to 12 steps, towards 0.12 eV/Å. Atoms tagged 0 stayed where the potentials put them, and those tagged 2 moved as one body. The undoped stacks' and crystalline oxides' values were calculated beforehand in our DFT code, with the same PAW files. A threshold shift is the vacuum step of a blank, which is the same stack with a layer of HfO₂, less this stack's. The learned potential is poor for open 4f shells, so it melted Y in place of Dy, and only the DFT relaxation tells the two apart. There Dy is trivalent, with its 4f electrons held in the core, so their levels are left out of the gap.", "check_against_measurements": "This method missed its check: for six elements, differences between mean shifts were 0.32 V off, where 0.25 was allowed and predicting no change gives 0.44. That supports a large change's direction, and not its size. The other quantities are unchecked. No measured shift was compared for Ba. Measured with Dy alone, in other stacks: about −0.25 V from a 1 nm cap, of which an unknown share reached the interface (Van Elshocht et al., Journal of Vacuum Science and Technology B 27, 209, 2009).", "limits": "There is no silicon channel, gate metal or fixed charge, and the layer was put at the interface by hand. The potentials have no explicit long-range electrostatics. PET-MAD's energies favour large dipoles more than r²SCAN's do, so it probably exaggerates differences between layers. The slab's free faces can set its gap. The melt's height is fixed by an assumed volume for each oxide, which the added thickness mostly repeats.", "note": "This is one small glass. Its step scatters from glass to glass by 0.6 to 1.2 V, depending on the layer, so only the mean of many is a prediction. A state's shares are as our DFT code divides it among the atoms, and another division would give other shares.", "caution": "Some of these results are doubtful; see the notes after them.", "zero_of_the_shifts": "The blank only adds HfO₂ to HfO₂, which should shift nothing, yet its vacuum step lies 0.26 ± 0.05 V from that of the stack with no layer, for an unknown cause. So the zero of these shifts is unsure by about that much, and those from the blank were mostly more negative than the measured ones.", "threshold_shift_of_all_cells_V": {"mean": -0.667, "standard_error": 0.075, "cells": 128, "mean_from_the_stack_with_no_layer": -0.402}, "r2SCAN": {"vacuum_step_hafnia_less_silica_eV": -1.145, "slab_gap_eV": 4.286, "highest_filled_state_shares": {"Si": 0.0, "O": 0.95, "Hf": 0.04, "Dy": 0.0, "Ba": 0.0}, "lowest_empty_state_shares": {"Si": 0.05, "O": 0.59, "Hf": 0.15, "Dy": 0.2, "Ba": 0.03}, "threshold_shift_V": -0.633, "largest_force_left_eV_per_angstrom": 0.071, "dopants": {"Ba": {"effective_coordination_number": 6.98, "oxygen_bond_angstrom": 2.85, "share_of_its_oxygens_on_Si": 0.71, "share_of_its_oxygens_on_Hf": 0.43}, "Dy": {"effective_coordination_number": 5.38, "oxygen_bond_angstrom": 2.252, "share_of_its_oxygens_on_Si": 0.32, "share_of_its_oxygens_on_Hf": 0.68}}, "Si_O_Si_bridges": 43, "oxygens_on_one_Si": 10, "O_O_bonds": 0}, "structure_from_the_learned_potentials": {"cell_angstrom": [10.5, 10.5, 29.0], "elements": "Si O O Si O O O O O O O O O O Si O O O O Si O Si O Si O O O Si O O Si O Si Si O O O O O Si O O Si Si Si Si Si O O O O O O Si Si O O O Si Si Si Si O O O O O O Si Si O O O O O Hf O O Hf Hf O O O Hf Hf O Hf O Hf O O Hf O O O O O O O O O O Hf Hf O Hf O Hf Hf Hf O O Hf O O O O O O O O Hf O O O O O O Hf O O Hf O Hf Hf O Hf O Hf Hf Hf O O O O O Dy O Ba O Dy Dy O O O O Dy O O O Dy Ba Dy", "tags": "0110000011001011011111110101001001100110111010111110011011000011000001101222211212122212221112222212212111211111211122111211212112221111222121221111111111111111111", "positions_angstrom": [[5.218, 5.362, 7.814], [1.602, 6.558, 11.665], [8.282, 3.768, 9.112], [4.324, 3.213, 5.925], [1.137, 1.319, 5.741], [6.629, 0.207, 5.943], [0.399, 10.289, 7.895], [4.559, 6.758, 7.255], [0.337, 4.498, 9.423], [2.675, 1.316, 12.327], [2.836, 3.386, 5.283], [2.194, 7.564, 6.471], [0.98, 8.362, 9.752], [7.838, 1.337, 8.061], [1.006, 3.056, 9.01], [8.804, 6.216, 9.865], [4.456, 1.588, 6.054], [9.112, 9.315, 9.773], [5.724, 7.828, 13.641], [9.351, 1.705, 12.144], [5.468, 5.488, 9.365], [4.557, 9.672, 9.217], [3.682, 0.098, 10.241], [9.071, 2.376, 15.209], [0.028, 6.51, 5.322], [9.549, 0.09, 12.232], [10.154, 7.907, 7.476], [1.152, 8.082, 11.33], [5.563, 3.87, 5.049], [4.366, 4.037, 7.348], [1.897, 2.641, 11.755], [4.326, 9.26, 6.102], [7.028, 4.199, 5.751], [9.333, 5.02, 8.948], [10.081, 8.169, 11.954], [3.38, 8.829, 8.467], [7.637, 2.713, 5.959], [5.628, 8.7, 9.886], [6.835, 5.946, 12.274], [1.472, 2.885, 6.02], [2.246, 6.096, 14.125], [7.454, 8.996, 11.989], [6.08, 9.324, 13.039], [0.607, 7.782, 6.153], [2.647, 5.685, 12.644], [0.201, 0.11, 6.274], [8.978, 9.297, 11.415], [5.213, 5.474, 14.525], [0.274, 2.497, 12.024], [10.366, 1.368, 15.513], [2.137, 9.208, 11.986], [1.792, 2.91, 7.611], [9.182, 0.542, 5.962], [5.501, 6.2, 13.156], [8.63, 2.198, 9.207], [9.522, 5.233, 7.372], [2.323, 4.08, 12.389], [2.078, 2.681, 10.156], [10.381, 8.952, 8.708], [7.81, 1.194, 6.459], [5.103, 0.162, 6.495], [3.623, 8.076, 7.042], [10.23, 2.042, 8.98], [8.402, 1.853, 10.816], [5.194, 0.178, 8.103], [0.514, 9.245, 5.438], [6.644, 5.122, 7.046], [0.252, 3.848, 5.546], [9.777, 5.136, 5.785], [3.289, 10.387, 11.773], [4.162, 6.094, 12.194], [8.309, 4.967, 5.063], [0.288, 1.843, 20.215], [5.454, 8.44, 22.126], [5.455, 5.721, 21.942], [1.958, 6.975, 23.524], [1.956, 5.722, 21.942], [3.356, 0.655, 15.832], [8.919, 5.947, 19.862], [5.452, 1.72, 23.515], [3.672, 9.792, 20.26], [3.702, 0.427, 23.88], [3.688, 1.835, 19.921], [7.203, 9.557, 22.412], [0.204, 4.312, 22.43], [1.952, 3.195, 22.133], [1.563, 0.557, 16.503], [7.201, 2.867, 23.949], [8.951, 1.72, 23.518], [8.954, 3.198, 22.137], [9.199, 2.083, 18.27], [5.492, 5.866, 19.784], [9.217, 4.65, 18.256], [7.203, 8.121, 23.946], [1.948, 0.471, 21.929], [8.958, 5.726, 21.948], [8.951, 0.473, 21.929], [1.956, 8.442, 22.126], [0.168, 7.109, 20.014], [0.202, 2.866, 23.951], [5.452, 0.469, 21.928], [6.89, 8.809, 16.489], [3.704, 4.31, 22.422], [2.007, 0.706, 19.886], [0.205, 4.572, 20.341], [3.707, 8.491, 18.496], [3.706, 8.123, 23.944], [1.926, 5.934, 19.788], [9.166, 5.704, 16.485], [0.234, 3.258, 18.775], [7.293, 7.13, 19.948], [5.498, 7.342, 18.286], [5.455, 6.973, 23.525], [5.369, 9.872, 18.276], [3.639, 7.062, 19.906], [3.683, 4.594, 20.251], [7.201, 0.425, 23.885], [3.707, 5.678, 23.897], [5.395, 1.912, 17.824], [7.241, 4.622, 20.227], [5.415, 4.67, 18.175], [3.705, 9.558, 22.408], [9.069, 7.277, 17.988], [1.785, 4.601, 18.238], [7.205, 5.678, 23.902], [0.685, 9.214, 16.327], [8.955, 8.444, 22.134], [0.236, 9.805, 20.232], [8.928, 0.761, 19.795], [5.454, 3.194, 22.13], [0.212, 5.679, 23.905], [1.951, 1.72, 23.516], [1.797, 7.316, 18.085], [5.442, 0.762, 19.769], [7.216, 8.612, 18.523], [7.17, 9.843, 20.22], [0.206, 9.56, 22.41], [0.199, 0.425, 23.885], [8.957, 6.977, 23.53], [0.181, 8.591, 18.584], [7.204, 4.312, 22.427], [2.008, 9.922, 18.288], [3.702, 2.867, 23.946], [0.209, 8.123, 23.944], [7.334, 5.621, 16.272], [7.16, 1.831, 19.812], [5.556, 0.352, 16.185], [10.074, 6.85, 15.142], [9.505, 5.439, 12.867], [9.526, 3.938, 15.436], [6.709, 6.873, 10.263], [5.627, 6.953, 16.06], [1.709, 1.958, 18.004], [8.968, 9.818, 18.315], [7.697, 1.97, 15.987], [3.74, 8.143, 16.438], [7.215, 3.214, 18.023], [8.75, 2.268, 13.537], [6.555, 10.308, 14.184], [4.673, 9.918, 12.479], [1.786, 7.36, 15.797], [8.94, 9.436, 15.107], [3.696, 3.36, 18.363]]}, "structure_after_r2SCAN": {"cell_angstrom": [10.5, 10.5, 29.0], "elements": "Si O O Si O O O O O O O O O O Si O O O O Si O Si O Si O O O Si O O Si O Si Si O O O O O Si O O Si Si Si Si Si O O O O O O Si Si O O O Si Si Si Si O O O O O O Si Si O O O O O Hf O O Hf Hf O O O Hf Hf O Hf O Hf O O Hf O O O O O O O O O O Hf Hf O Hf O Hf Hf Hf O O Hf O O O O O O O O Hf O O O O O O Hf O O Hf O Hf Hf O Hf O Hf Hf Hf O O O O O Dy O Ba O Dy Dy O O O O Dy O O O Dy Ba Dy", "tags": "0110000011001011011111110101001001100110111010111110011011000011000001101222211212122212221112222212212111211111211122111211212112221111222121221111111111111111111", "positions_angstrom": [[5.218, 5.362, 7.814], [1.653, 6.529, 11.594], [8.303, 3.766, 9.118], [4.324, 3.213, 5.925], [1.137, 1.319, 5.741], [6.629, 0.207, 5.943], [0.399, 10.289, 7.895], [4.559, 6.758, 7.255], [0.357, 4.463, 9.434], [2.688, 1.278, 12.326], [2.836, 3.386, 5.283], [2.194, 7.564, 6.471], [1.002, 8.378, 9.732], [7.838, 1.337, 8.061], [1.014, 3.019, 9.008], [8.867, 6.216, 9.848], [4.456, 1.588, 6.054], [9.108, 9.286, 9.736], [5.779, 7.779, 13.507], [9.378, 1.661, 12.083], [5.479, 5.491, 9.36], [4.56, 9.671, 9.212], [3.694, 0.089, 10.243], [9.18, 2.331, 15.098], [0.028, 6.51, 5.322], [9.593, 0.048, 12.17], [10.154, 7.907, 7.476], [1.19, 8.054, 11.298], [5.563, 3.87, 5.049], [4.366, 4.037, 7.348], [1.926, 2.588, 11.713], [4.326, 9.26, 6.102], [7.028, 4.199, 5.751], [9.368, 5.001, 8.944], [10.122, 8.133, 11.914], [3.38, 8.829, 8.467], [7.637, 2.713, 5.959], [5.639, 8.712, 9.879], [6.901, 5.913, 12.13], [1.472, 2.885, 6.02], [2.413, 6.026, 14.029], [7.494, 8.929, 11.891], [6.136, 9.283, 12.936], [0.607, 7.782, 6.153], [2.726, 5.634, 12.532], [0.201, 0.11, 6.274], [9.015, 9.25, 11.374], [5.331, 5.417, 14.384], [0.3, 2.455, 11.961], [10.501, 1.352, 15.339], [2.169, 9.168, 11.981], [1.792, 2.91, 7.611], [9.182, 0.542, 5.962], [5.569, 6.144, 13.014], [8.635, 2.192, 9.194], [9.522, 5.233, 7.372], [2.36, 4.037, 12.3], [2.102, 2.599, 10.116], [10.381, 8.952, 8.708], [7.81, 1.194, 6.459], [5.103, 0.162, 6.495], [3.623, 8.076, 7.042], [10.231, 2.022, 8.959], [8.407, 1.815, 10.784], [5.194, 0.178, 8.103], [0.514, 9.245, 5.438], [6.644, 5.122, 7.046], [0.252, 3.848, 5.546], [9.777, 5.136, 5.785], [3.315, 10.356, 11.773], [4.23, 6.038, 12.055], [8.309, 4.967, 5.063], [0.477, 1.853, 19.998], [5.64, 8.428, 21.898], [5.641, 5.709, 21.714], [2.143, 6.964, 23.295], [2.142, 5.71, 21.714], [3.548, 0.664, 15.65], [9.11, 5.944, 19.649], [5.638, 1.708, 23.287], [3.856, 9.791, 20.027], [3.888, 0.415, 23.652], [3.859, 1.836, 19.721], [7.389, 9.546, 22.184], [0.39, 4.301, 22.201], [2.137, 3.184, 21.905], [1.756, 0.548, 16.289], [7.386, 2.856, 23.721], [9.137, 1.708, 23.29], [9.139, 3.187, 21.908], [9.375, 2.084, 18.066], [5.669, 5.859, 19.56], [9.393, 4.648, 18.052], [7.389, 8.11, 23.717], [2.133, 0.46, 21.7], [9.144, 5.715, 21.72], [9.136, 0.462, 21.701], [2.142, 8.43, 21.897], [0.35, 7.112, 19.811], [0.387, 2.855, 23.723], [5.638, 0.458, 21.7], [7.062, 8.796, 16.285], [3.889, 4.298, 22.194], [2.186, 0.712, 19.666], [0.393, 4.569, 20.115], [3.893, 8.494, 18.292], [3.891, 8.112, 23.716], [2.114, 5.926, 19.572], [9.32, 5.701, 16.293], [0.415, 3.255, 18.553], [7.482, 7.119, 19.726], [5.674, 7.344, 18.085], [5.64, 6.962, 23.296], [5.557, 9.868, 18.058], [3.824, 7.059, 19.698], [3.862, 4.587, 20.022], [7.386, 0.414, 23.656], [3.893, 5.667, 23.668], [5.571, 1.913, 17.675], [7.428, 4.606, 19.989], [5.586, 4.675, 17.96], [3.89, 9.547, 22.18], [9.262, 7.28, 17.778], [1.966, 4.606, 18.016], [7.391, 5.667, 23.674], [0.886, 9.207, 16.098], [9.141, 8.433, 21.906], [0.424, 9.809, 20.008], [9.117, 0.756, 19.576], [5.64, 3.183, 21.902], [0.398, 5.668, 23.677], [2.136, 1.708, 23.288], [1.985, 7.317, 17.905], [5.618, 0.759, 19.553], [7.399, 8.602, 18.311], [7.354, 9.834, 19.992], [0.391, 9.549, 22.182], [0.385, 0.414, 23.657], [9.143, 6.965, 23.302], [0.364, 8.586, 18.383], [7.389, 4.301, 22.199], [2.184, 9.925, 18.067], [3.887, 2.856, 23.717], [0.394, 8.111, 23.716], [7.495, 5.667, 16.076], [7.347, 1.819, 19.625], [5.766, 0.392, 16.009], [10.24, 6.818, 14.942], [9.547, 5.353, 12.701], [9.625, 3.893, 15.299], [6.766, 6.888, 10.178], [5.775, 6.972, 15.862], [1.892, 1.956, 17.781], [9.158, 9.818, 18.089], [7.814, 1.899, 15.876], [3.897, 8.14, 16.244], [7.382, 3.217, 17.886], [8.772, 2.236, 13.454], [6.694, 10.273, 14.028], [4.694, 9.882, 12.472], [1.946, 7.338, 15.642], [9.116, 9.408, 14.948], [3.868, 3.346, 18.152]]}, "notes_on_the_results": {"known_limit": "Where our DFT code holds a lanthanide's 4f shell in the core, it uses pslibrary's PAW files with an added f projector. That projector was set by agreement with VASP, so a repeat in VASP isn't wholly independent. "}, "run_times": ["melt and quench of 2 cells with the learned potential PET-MAD, 64 runs (163 atoms): 2,041 to 4,757 s each on 4 vCPUs (AMD EPYC, Intel Xeon).", "r²SCAN relaxation in our DFT code, 128 runs (163 atoms): 119 to 1,450 s each on 16 vCPUs (AMD EPYC, Intel Xeon).", "HSE06 single point in our DFT code, 4 runs (163 atoms): 458 to 1,595 s each on 16 vCPUs (AMD EPYC, Intel Xeon)."]}